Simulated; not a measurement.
{"formula": "YbPdAl", "space_group": "Pnma", "property": "relaxed structure and formation energy", "method": {"name": "r²SCAN", "program": "our DFT code", "known_error": "On alloys and other crystals with few anions or none in our tests, it missed measured formation enthalpies by 0.05 eV per atom and volumes by 1.5% on average."}, "notes": ["A learned potential took the relaxation's first steps, and DFT finished it. No distortion of lower symmetry was looked for, except any that an order of spins or orbitals brings, so the crystal may be unstable against one.", "The hull is built from a list of measured and predicted phases of these elements, in the same method. Most of those were relaxed by a learned potential and then loosely by DFT, which in a few left the potential's cell as it was.", "In our tests the cohesive energies of 22 transition metals missed by 0.4 eV per atom on average, and a compound carries its elements' errors in proportion.", "The states at the Fermi level are averaged over about 0.1 eV.", "The formation energy is relative to fcc Yb, fcc Pd (ferromagnetic in r²SCAN, unlike the real metal; the moments lower that metal by about 10 meV per Pd atom) and fcc Al.", "r²SCAN binds trivalent Yb too weakly, by about 0.6 eV for each Yb atom beyond its usual error, and divalent YbCl₂ by 0.4, in our tests against measurement. It also puts Yb's filled 4f levels too high, which narrows the gap of a compound of divalent Yb or closes it."], "structure": {"cell": {"a": 6.952, "b": 4.285, "c": 7.897}, "sites": [["Yb", "4c", 0.0315, 0.25, 0.1774], ["Pd", "4c", 0.2755, 0.25, 0.8764], ["Al", "4c", 0.1387, 0.25, 0.5602]], "relaxed_in": "r²SCAN", "before_relaxation": {"source": "a calculated one from the Materials Project", "space_group": "Pnma", "cell": {"a": 7.178, "b": 4.256, "c": 7.912}, "sites": [["Yb", "4c", 0.0271, 0.25, 0.1772], ["Pd", "4c", 0.2829, 0.25, 0.8816], ["Al", "4c", 0.1415, 0.25, 0.5639]]}}, "values": {"formation_energy_eV_per_atom": -0.853, "energy_above_hull_meV_per_atom": 0, "cohesive_energy_eV_per_atom": 4.09, "band_gap_eV": 0.0, "states_at_fermi_level_per_eV_per_atom": 0.91, "unenhanced_sommerfeld_coefficient_mJ_per_K2_per_mol_of_atoms": 2.14, "density_g_per_cm3": 8.65, "volume_Å3_per_atom": 19.61, "magnetic_order": "none", "formation_energy_with_spin_orbit_eV_per_atom": -0.872, "band_gap_with_spin_orbit_eV": 0.0, "states_at_fermi_level_with_spin_orbit_per_eV_per_atom": null, "dimensions_of_bonding": 3, "is_polar": false, "nearest_neighbours_Å": {"Pd–Al": 2.57, "Yb–Pd": 2.92}, "neighbours": {"Yb": "5 Pd (1 at 2.92, 2 at 2.98 and 2 at 3.05 Å), 6 Al at 3.11 to 3.31 Å and 4 Yb (2 at 3.55 and 2 at 3.66 Å)", "Pd": "4 Al (1 at 2.57, 2 at 2.66 and 1 at 2.67 Å) and 5 Yb (1 at 2.92, 2 at 2.98 and 2 at 3.05 Å)", "Al": "4 Pd (1 at 2.57, 2 at 2.66 and 1 at 2.67 Å), 2 Al at 3.04 Å and 6 Yb at 3.11 to 3.31 Å [distorted cuboctahedron]"}, "lowest_mixture_of_other_formulas": [{"formula": "Yb2Pd2Al", "space_group": "C2/c", "share_of_atoms": 0.556, "formation_energy_eV_per_atom": -0.871, "structure_is_by_analogy": true}, {"formula": "YbPd2Al3", "space_group": "P6/mmm", "share_of_atoms": 0.222, "formation_energy_eV_per_atom": -0.843}, {"formula": "Yb2PdAl3", "space_group": "P6_3/mmc", "share_of_atoms": 0.222, "formation_energy_eV_per_atom": -0.694, "structure_is_by_analogy": true}], "energy_above_that_mixture_meV_per_atom": -28}, "notes_on_the_results": {"notes": ["The values with spin–orbit coupling rest on a further run, with no atom moved. All the others leave it out. In our tests on six compounds, our DFT code and VASP differed by 0.01 eV per atom on average in the coupling's effect on the formation energy. The states vary steeply with energy near the Fermi level, so their average can be far from the density at that level itself.", "Learned potentials relaxed some other structures of this formula and put them higher, and DFT didn't calculate them, so one may still be lower. The nearest are in space groups Pbcm and P-62m, and are estimated to lie about 35 and 40 meV per atom higher.", "The relaxed crystal is itself among the listed phases, one from the Materials Project, and the Materials Project or the COD lists a sample in its space group.", "No lower state came from starting with parallel or opposed spins. The first, coarse run had moments, which died in the relaxation."]}, "run_times": {"relaxation_and_ground_state": ["Our DFT code, r²SCAN single point, 7 runs (12 atoms): from 21 s (144 k-points, light settings) to 5.2 min (144 k-points, spin-polarised, light settings) on 4 vCPUs (AMD EPYC), summing to 17 min.", "Our DFT code, r²SCAN single point, 4 runs: from 21 s (12 atoms, 400 k-points) to 89 s (12 atoms, 144 k-points, spin-polarised, light settings) on 16 vCPUs (AMD EPYC), summing to 4.4 min.", "Our DFT code, r²SCAN relaxation, 2 runs (12 atoms, 168 k-points, spin-polarised, 9 steps): 3.5 min each on 16 vCPUs (AMD EPYC).", "Our DFT code, r²SCAN single point with band energies (12 atoms, 200 k-points, bands at 184 k-points): 21 s on 16 vCPUs (AMD EPYC).", "Our DFT code, r²SCAN single point with density of states (12 atoms, 108 k-points, 864-point k-mesh for the density of states): 21 s on 16 vCPUs (AMD EPYC).", "Our DFT code, r²SCAN+SOC single point with density of states (12 atoms, 108 k-points, 864-point k-mesh for the density of states): 3.7 min on 16 vCPUs (AMD EPYC).", "Together these used 5.4 vCPU-hours."]}}